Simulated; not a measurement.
{"formula": "Ti8PtSn2", "space_group": "C2/m", "property": "orbital make-up of the electronic states", "method": {"name": "r²SCAN, with Löwdin's projections of the states", "program": "our DFT code", "known_error": "In our tests on 61 crystals, our DFT code and VASP agreed within 0.05 eV on a centre and 1 point on a share nine times in ten, but another choice of orbitals often changes a share by 10 to 60% of itself, and typically moves a centre by 0.1 eV, or by 0.3 for an early metal's d and 0.7 for a metal's p."}, "notes": ["Our DFT code projects the states on free atoms' orbitals, made orthogonal by Löwdin's method, and our own script averages over energy, so counts and shares are approximate.", "A shell's centre is the mean energy of the middle 80% of its filled states, over all its element's atoms, and its marks are the means around their 10% and 90% points. Its count includes its share of the bonds, so a formally empty shell has one too.", "Energies are from the Fermi level, and states are counted down to −12 eV, or −17 for Ti 3d, Sn 5s and Sn 5p. A shell may have gaps between its marks, so its centre is a mean and needn't be a level. Weight in a distant band can pull a mark far out, and the centre too.", "Densities of states are of both spins, and are converged to about 5%, except beside narrow peaks and in dips. Those at the Fermi level are averaged over about 0.1 eV, so beside a steep edge they take in its tail.", "The rest of the states lies in shells that aren't named, such as most elements' outer s, or in no orbital, as between the atoms. Most metals' empty p shells aren't projected on, so their neighbours' counts and shares take in part of that weight.", "These states are calculated without spin–orbit coupling, which would split Pt 5d and Sn 5p.", "The remaining notes are on the crystal's structure and ground state.", "r²SCAN can give a metal moments that are too large, or that the real one lacks, and can choose the wrong order."], "values": {"filled_shells": {"Ti 3d": {"electrons_per_atom": 2.9, "centre_eV": -1.39, "lower_mark_eV": -3.9, "upper_mark_eV": -0.4}, "Pt 5d": {"electrons_per_atom": 8.9, "centre_eV": -4.29, "lower_mark_eV": -4.8, "upper_mark_eV": -2.6}, "Sn 5s": {"electrons_per_atom": 1.4, "centre_eV": -8.29, "lower_mark_eV": -9.1, "upper_mark_eV": -4.9}, "Sn 5p": {"electrons_per_atom": 3.3, "centre_eV": -3.16, "lower_mark_eV": -5.1, "upper_mark_eV": -1.2}}, "states_at_the_fermi_level_per_eV_per_atom": 0.88, "mean_states_per_eV_per_atom_in_ranges_from_the_fermi_level": {"−1.5 to 0 eV": 1.15, "−0.3 to 0 eV": 0.65, "0 to 0.3 eV": 1.03, "0 to 1.5 eV": 1.08}, "shares_at_the_fermi_level_percent": {"Ti 3d": 82, "Sn 5p": 3, "Pt 5d": 3, "the rest": 11}, "states_at_the_fermi_level_per_eV_per_atom_of_its_element": {"Ti 3d": 0.99, "Pt 5d": 0.27, "Sn 5s": 0.024, "Sn 5p": 0.16}}, "structure": {"cell": {"a": 15.506, "b": 4.704, "c": 5.328, "beta": 94.32}, "sites": [["Ti", "4i", 0.086, 0, 0.5534], ["Ti", "4i", 0.1613, 0, 0.1104], ["Ti", "4i", 0.2665, 0, 0.6631], ["Ti", "4i", 0.4568, 0, 0.7265], ["Pt", "2a", 0, 0, 0], ["Sn", "4i", 0.3478, 0, 0.1999]], "relaxed_in": "r²SCAN", "starting_structure": "a calculated one from the Alexandria database"}, "ground_state": {"method": "r²SCAN", "program": "our DFT code", "energy_above_hull_meV_per_atom": 87, "magnetic_order": "antiferromagnetic"}, "notes_on_the_results": {"notes": ["Within 1.5 eV of the Fermi level the density of states, per eV and atom and averaged over about 0.1 eV, is highest (1.70) at −0.90 eV. It stays above half of that from −1.53 to −0.43 eV, which reaches beyond those 1.5 eV. Within 1.5 eV of the Fermi level it is lowest (0.52) at −0.30 eV."]}, "run_times": {"this_property": ["Our DFT code, r²SCAN single point with density of states (11 atoms, 448 k-points, 2,925-point k-mesh for the density of states, spin-polarised): 6.3 min on 16 vCPUs (AMD EPYC)."]}}